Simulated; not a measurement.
{"formula": "BaHf(PO4)2", "space_group": "C2/m", "property": "point defect", "of": {"defect": "interstitial Hf"}, "method": {"name": "r²SCAN supercell at one k-point, searched from several starting structures in PBEsol, corrected for its size, and set against HSE06's band edges", "program": "VASP 6.6.1, with our DFT code for the band edges and the permittivity, and pydefect 0.10.1 for the correction"}, "notes": ["Charges from +4 to −2 were calculated, in a supercell of 48 atoms whose images lie 9.5 Å apart. There, at one mean-value k-point, away from Γ, VASP relaxed 15 defect structures with PBEsol, and then, with r²SCAN, the best at each charge that the defect held. A relaxation stops, often at its first step in the second functional, once it is predicted to gain under 4 meV more in the first or 8 meV in the second, and that gain is counted. One that runs out of steps may have up to 50 meV left. The size correction (after Kumagai and Oba) uses a static permittivity of 8.1 to 17.8 by axis.", "The band edges are HSE06's, by our DFT code, 6.8 eV apart. Aligned by the mean electrostatic potential, HSE06's valence-band top lies 0.81 eV below r²SCAN's, and its conduction-band bottom 0.43 eV above r²SCAN's, whose gap is 5.58 eV with the supercell's settings. These values leave out spin–orbit coupling, which narrows the ground state's gap by 0.02 eV. Unless it is said below, a deep level stays put while those edges move, so its depth changes by that edge's shift.", "Each charge's spin was chosen at a k-point that splits degenerate levels, and in PBEsol unless another came close there, so a higher one may be the true one. Only its likeliest places were calculated, so a lower one may have been missed. Only the nearest neighbours are listed, so longer bonds may be left out.", "The remaining notes are on the crystal's structure and ground state.", "The gap in r²SCAN is typically 20 to 30% too narrow, by our tests."], "caution": "Some of these results are doubtful; see the notes after them.", "structure": {"cell": {"a": 8.546, "b": 5.313, "c": 7.892, "beta": 93.46}, "sites": [["Ba", "2a", 0, 0, 0], ["Hf", "2c", 0, 0, 0.5], ["P", "4i", 0.3636, 0, 0.719], ["O", "4i", 0.2282, 0, 0.5828], ["O", "4i", 0.313, 0, 0.8991], ["O", "8j", 0.0349, 0.2637, 0.3111]], "relaxed_in": "r²SCAN", "starting_structure": "a calculated one from the Materials Project"}, "values": {"stable_charges": null, "transition_levels": null, "formation_energy_with_fermi_level_at_valence_band_top_eV": null, "formation_energy_with_fermi_level_in_mid_gap_eV": null}, "ground_state": {"method": "r²SCAN", "program": "our DFT code", "energy_above_hull_meV_per_atom": 0, "magnetic_order": "none"}, "notes_on_the_results": {"notes": ["The defect's levels aren't settled, since at a charge of +4 and −2 the whole cell rearranged. Started from the same rearrangement, the perfect supercell gains nothing that matters in PBEsol, so the rearrangement is the defect's own, and reaches too far for this cell.", "The study goes on without counting those runs of the defect, so none of the numbers below is settled. That leaves no calculated state at a charge of +4 and −2, though one there may be stable. It may lie far lower, so any formation energy below may be far too high, and any charge beyond those that were calculated is a guess. As the Fermi level rises through the gap, the defect's charge goes from +3 to +2, then +1, then 0, then −1. (+3/+2) lies 3.23 eV above the valence-band top and 3.60 eV below the conduction-band bottom. (+2/+1) lies 4.83 eV above the valence-band top and 1.99 eV below the conduction-band bottom. (+1/0) isn't settled: at a charge of 0, a further electron may well be held like the one before it, but this method can't show by how much. Whatever that state's energy, the charges +1 and −1 cross 6.72 eV above the valence-band top and 0.10 eV below the conduction-band bottom, so the donor level is at least that deep. (0/−1) isn't settled: at a charge of 0, a further electron may well be held like the one before it, but this method can't show by how much. The charge of −1 may not be stable at all, since the state at a charge of 0 may lie lower.", "At a charge of +3, with one unpaired electron and 84% of the atoms' spin on one Hf, it has 5 O at 2.04 to 2.34 Å, and 2 O atoms have moved 0.8 to 0.9 Å off their sites. At a charge of +2, it has 2 O at 1.82 to 2.18 Å, and 2 O atoms have moved 1.1 Å off their sites. At a charge of +1, with one unpaired electron and 53% of the atoms' spin on one P, it has 3 O at 1.85 to 2.23 Å, and 2 O atoms have moved 1.2 Å off their sites. At a charge of −1, with one unpaired electron and 74% of the atoms' spin on one Hf, it has 5 O at 2.23 to 2.50 Å and 1 P at 2.53 Å.", "Formation energy, not settled: 4.74 eV with the Fermi level in mid-gap (−5.31 eV at the valence-band top and 9.37 eV at the conduction-band bottom), under the conditions of growth that favour the defect most, with a chemical potential, counted from the element at 0 K, of −4.10 eV for Hf, in equilibrium with elemental P, solid Ba₃(PO₄)₂ from the Materials Project and solid HfO₂ from the Materials Project. Under the conditions that favour it least, it costs 6.11 eV more. Where the energy is below zero, the defect would form until it had moved the Fermi level.", "At a charge of +3 the defect can capture an electron from the conduction-band bottom, which frees 3.60 eV. Its luminescence isn't settled, since its levels aren't, so these numbers are only for information. The atoms then move, by 14.1 amu^½ Å in mass-weighted distance, and give 2.07 eV to phonons, so the emission peaks at 1.53 eV. Of that relaxation, 0.69 eV is the correction for the cell's size, mostly for the ions' polarisation beyond it. The motion and its forces are only those within the cell. By the forces that set off that motion, the phonons' mean energy is 33 meV, and so the Huang–Rhys factor is 63. That makes the band 0.62 eV wide at half its height in the cold, and 0.82 eV at 300 K. The two states' parabolas cross 0.28 eV up, which is the classical barrier to capture without light. Any error in HSE06's gap passes into these energies.", "At a charge of +4, +3 and −2 at least one starting structure didn't settle, or rearranged the whole cell, and is left out. Where Hf has a partly filled d or f shell, its levels are less sure, since r²SCAN misplaces such a shell.", "These further numbers aren't settled. States at a charge of +4 and −2 aren't counted, since the whole cell rearranged. If they are counted, then by r²SCAN's own states, at +4, +3, +2, +1, 0, −1 and −2, (+4/+2) lies 2.97 eV below the conduction-band bottom, (+1/−2) lies 0.76 eV below the conduction-band bottom and (+1/0) lies 0.58 eV inside the conduction band. The formation energy in mid-gap is then 3.85 eV, under the conditions of growth that favour the defect most."], "on_the_method": {"known_error": "This sort of defect wasn't checked systematically, but donors' levels deeper than 0.1 eV were 0.4 eV from measured ones on average, and anion vacancies' 0.6 eV; formation energies were 0.5 eV off for Schottky and Frenkel pairs, nearly all in halides, and a like calculation of neutral oxygen vacancies was 0.8 eV off."}}, "run_times": {"this_property": ["Our DFT code, r²SCAN single point (12 atoms, 48 k-points): 9 s on 4 vCPUs (AMD EPYC).", "Our DFT code, HSE06 single point with band energies (12 atoms, 30 k-points, bands at 3 k-points): 56 s on 16 vCPUs (AMD EPYC).", "Our DFT code, r²SCAN single point with band energies (12 atoms, 108 k-points, bands at 4 k-points): 10 s on 4 vCPUs (AMD EPYC).", "Our DFT code, r²SCAN DFPT Γ-point phonons, permittivity and Born charges with their ground state (12 atoms, 48 k-points, further k-points of its own for the field's response): 26 s on 16 vCPUs (AMD EPYC).", "pydefect, finite-size charge corrections, 21 runs: 2 to 3 s each on 4 vCPUs (AMD EPYC), summing to 50 s.", "Its runs, timed or not, include those on the perfect crystal, and any on an element, but not those behind its hull of competing phases."]}}